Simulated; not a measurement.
{"material": "amorphous LaScO₃ on GaN", "family": "amorphous insulators on GaN and silicon carbide", "design": {"channel": "GaN", "host": "La", "guest": "Sc", "share": 0.5, "nitrogen": 0}, "what": "one periodic stack of amorphous LaScO₃ and GaN(0001), with two interfaces", "formula": "Ga120La21Sc21H18N120O72", "method": "Quenched from the melt with the learned potential PET-MAD, and partly relaxed in r²SCAN with the channel's inner planes held. The barriers use this stack's line-up, HSE06 edges for the channel, and dielectric-dependent PBE0 edges for the vibrating glass. The channel is two mirrored halves, whose backs are capped with hydrogen and face each other across a gap.", "check_against_measurements": {"summary": "Barriers for holes were compared with 18 photoemission values from three groups, mostly of simple oxides on GaN. A change of insulator within one group's values was 0.63 eV off, against 1.03 eV for predicting no change, but among the metal oxides alone it was hardly better than predicting no change. Barriers for electrons failed the same check (1.6 eV off, no better than no change), and oxynitrides, the interface's own dipole and the other properties are unchecked.", "properties": {"barrier for holes": {"bar": "missed, with an error in a change of 0.63 eV, where 0.5 was allowed and predicting no change gives 1.03", "least_change_taken_as_resolved": "0.65 eV"}}, "failed": {"barrier for electrons": "an error in a change of 1.63 eV, against a bar of 0.50 and 1.60 for predicting no change"}}, "known_limit": "Against 12 measured cases on GaN and SiC, ten of this method's conduction edges were within about 0.8 eV, as often high as low. MgO's was about 3 eV too low, and that of an oxide of Al and Ti 1.5 eV too high. So a change in the barrier for electrons between insulators was no better than predicting none.", "caveats": ["By our own rule, a cell is partly crystallised if its cations' strongest Bragg peak is over half a perfect crystal's. Glassy ones have 0.15 to 0.4 of it, and some lie between.", "The hybrid's gaps of these glasses can miss those of real films by about 2 eV either way. Silica's is 9.9 eV against a measured 8.9 (Afanas'ev and Stesmans, 2000), and MgO's barriers on GaN are 2.3 eV for holes and 0.1 for electrons, against a measured 1.2 and 2.8 (Supardan and colleagues, 2019)."], "against_photoemission": "This very pair wasn't compared. In the check's La₂O₃ on GaN, the barrier for holes is 0.97 eV below one group's measured value. This design may miss by another amount.", "quench_ps": 13.8, "partly_crystallised": false, "strongest_bragg_peak_of_the_cations": 0.369, "barriers_ev": {"electrons": 1.601, "holes": 0.699}, "r2scan_gap_at_one_k_point_ev": 2.424, "largest_force_left_ev_angstrom": 0.209, "structure_from_learned_potential": {"lattice_angstrom": [[9.567, 5.524, 0.0], [-9.567, 5.524, 0.0], [0.0, 0.0, 47.757]], "sites_fractional": [["Ga", 0.0021, 0.498, 0.5888], ["Ga", 0.1644, 0.8299, 0.589], ["Ga", 0.001, 0.9985, 0.5877], ["Ga", 0.1648, 0.329, 0.5876], ["Ga", 0.3425, 0.6634, 0.5901], ["Ga", 0.3307, 0.1635, 0.5878], ["Ga", 0.4956, 0.4909, 0.5892], ["Ga", 0.6652, 0.8323, 0.5793], ["Ga", 0.4993, 0.0011, 0.5857], ["Ga", 0.6642, 0.3282, 0.5865], ["Ga", 0.8344, 0.6639, 0.5887], ["Ga", 0.8298, 0.1643, 0.5869], ["N", 0.1722, 0.6647, 0.5763], ["N", 0.3289, 0.9961, 0.5742], ["N", 0.1645, 0.1634, 0.5736], ["N", 0.3332, 0.4957, 0.5749], ["N", 0.4988, 0.8326, 0.5729], ["N", 0.4988, 0.3295, 0.5737], ["N", 0.6651, 0.6629, 0.5754], ["N", 0.8345, 0.999, 0.5739], ["N", 0.6663, 0.165, 0.5727], ["N", 0.8338, 0.4982, 0.5748], ["N", 0.9983, 0.8298, 0.5745], ["N", 0.9985, 0.3309, 0.5741], ["Ga", 0.1676, 0.6664, 0.5343], ["Ga", 0.3318, 0.9996, 0.5333], ["Ga", 0.1669, 0.1667, 0.5331], ["Ga", 0.3333, 0.4996, 0.5337], ["Ga", 0.4974, 0.8329, 0.5319], ["Ga", 0.4995, 0.3325, 0.5331], ["Ga", 0.6665, 0.6636, 0.5328], ["Ga", 0.8358, 0.0021, 0.5322], ["Ga", 0.6668, 0.1669, 0.5324], ["Ga", 0.8339, 0.4996, 0.5336], ["Ga", 0.0002, 0.8329, 0.5335], ["Ga", 0.0004, 0.3338, 0.5333], ["N", 0.0, 0.5, 0.5197], ["N", 0.1667, 0.8333, 0.5197], ["N", 0.0, 0.0, 0.5197], ["N", 0.1667, 0.3333, 0.5197], ["N", 0.3333, 0.6667, 0.5197], ["N", 0.3333, 0.1667, 0.5197], ["N", 0.5, 0.5, 0.5197], ["N", 0.6667, 0.8333, 0.5197], ["N", 0.5, 0.0, 0.5197], ["N", 0.6667, 0.3333, 0.5197], ["N", 0.8333, 0.6667, 0.5197], ["N", 0.8333, 0.1667, 0.5197], ["Ga", 0.0, 0.5, 0.4787], ["Ga", 0.1667, 0.8333, 0.4787], ["Ga", 0.0, 0.0, 0.4787], ["Ga", 0.1667, 0.3333, 0.4787], ["Ga", 0.3333, 0.6667, 0.4787], ["Ga", 0.3333, 0.1667, 0.4787], ["Ga", 0.5, 0.5, 0.4787], ["Ga", 0.6667, 0.8333, 0.4787], ["Ga", 0.5, 0.0, 0.4787], ["Ga", 0.6667, 0.3333, 0.4787], ["Ga", 0.8333, 0.6667, 0.4787], ["Ga", 0.8333, 0.1667, 0.4787], ["N", 0.1667, 0.6667, 0.4653], ["N", 0.3333, 1.0, 0.4653], ["N", 0.1667, 0.1667, 0.4653], ["N", 0.3333, 0.5, 0.4653], ["N", 0.5, 0.8333, 0.4653], ["N", 0.5, 0.3333, 0.4653], ["N", 0.6667, 0.6667, 0.4653], ["N", 0.8333, 1.0, 0.4653], ["N", 0.6667, 0.1667, 0.4653], ["N", 0.8333, 0.5, 0.4653], ["N", 0.0, 0.8333, 0.4653], ["N", 1.0, 0.3333, 0.4653], ["Ga", 0.1667, 0.6667, 0.4244], ["Ga", 0.3333, 1.0, 0.4244], ["Ga", 0.1667, 0.1667, 0.4244], ["Ga", 0.3333, 0.5, 0.4244], ["Ga", 0.5, 0.8333, 0.4244], ["Ga", 0.5, 0.3333, 0.4244], ["Ga", 0.6667, 0.6667, 0.4244], ["Ga", 0.8333, 1.0, 0.4244], ["Ga", 0.6667, 0.1667, 0.4244], ["Ga", 0.8333, 0.5, 0.4244], ["Ga", 0.0, 0.8333, 0.4244], ["Ga", 1.0, 0.3333, 0.4244], ["N", 0.0, 0.5, 0.411], ["N", 0.1667, 0.8333, 0.411], ["N", 0.0, 0.0, 0.411], ["N", 0.1667, 0.3333, 0.411], ["N", 0.3333, 0.6667, 0.411], ["N", 0.3333, 0.1667, 0.411], ["N", 0.5, 0.5, 0.411], ["N", 0.6667, 0.8333, 0.411], ["N", 0.5, 0.0, 0.411], ["N", 0.6667, 0.3333, 0.411], ["N", 0.8333, 0.6667, 0.411], ["N", 0.8333, 0.1667, 0.411], ["Ga", 0.0, 0.5, 0.37], ["Ga", 0.1667, 0.8333, 0.37], ["Ga", 0.0, 0.0, 0.37], ["Ga", 0.1667, 0.3333, 0.37], ["Ga", 0.3333, 0.6667, 0.37], ["Ga", 0.3333, 0.1667, 0.37], ["Ga", 0.5, 0.5, 0.37], ["Ga", 0.6667, 0.8333, 0.37], ["Ga", 0.5, 0.0, 0.37], ["Ga", 0.6667, 0.3333, 0.37], ["Ga", 0.8333, 0.6667, 0.37], ["Ga", 0.8333, 0.1667, 0.37], ["N", 0.1667, 0.6667, 0.3566], ["N", 0.3333, 1.0, 0.3566], ["N", 0.1667, 0.1667, 0.3566], ["N", 0.3333, 0.5, 0.3566], ["N", 0.5, 0.8333, 0.3566], ["N", 0.5, 0.3333, 0.3566], ["N", 0.6667, 0.6667, 0.3566], ["N", 0.8333, 1.0, 0.3566], ["N", 0.6667, 0.1667, 0.3566], ["N", 0.8333, 0.5, 0.3566], ["N", 0.0, 0.8333, 0.3566], ["N", 1.0, 0.3333, 0.3566], ["H", 0.3333, 1.0, 0.3352], ["H", 0.1667, 0.1667, 0.3352], ["H", 0.3333, 0.5, 0.3352], ["H", 0.5, 0.8333, 0.3352], ["H", 0.6667, 0.6667, 0.3352], ["H", 0.6667, 0.1667, 0.3352], ["H", 0.8333, 0.5, 0.3352], ["H", 0.0, 0.8333, 0.3352], ["H", 1.0, 0.3333, 0.3352], ["Ga", 0.9991, 0.4981, 0.0083], ["Ga", 0.1686, 0.83, 0.9999], ["Ga", 0.0061, 0.9992, 0.0009], ["Ga", 0.1693, 0.3361, 0.9971], ["Ga", 0.3412, 0.6677, 0.9999], ["Ga", 0.3377, 0.1594, 0.9997], ["Ga", 0.5013, 0.4981, 0.9977], ["Ga", 0.6661, 0.8305, 1.0], ["Ga", 0.502, 0.9978, 0.0007], ["Ga", 0.6653, 0.3316, 0.0003], ["Ga", 0.837, 0.668, 0.9989], ["Ga", 0.8314, 0.1662, 0.9993], ["N", 0.1699, 0.6634, 0.0134], ["N", 0.3332, 0.993, 0.0145], ["N", 0.1712, 0.1695, 0.0121], ["N", 0.3356, 0.4982, 0.0127], ["N", 0.5031, 0.8327, 0.0143], ["N", 0.4997, 0.3327, 0.0129], ["N", 0.6684, 0.664, 0.0126], ["N", 0.836, 0.0005, 0.0124], ["N", 0.6685, 0.1671, 0.0139], ["N", 0.8327, 0.4999, 0.014], ["N", 0.0032, 0.8315, 0.0138], ["N", 0.0002, 0.3302, 0.0129], ["Ga", 0.1696, 0.6688, 0.0552], ["Ga", 0.3335, 0.9996, 0.0547], ["Ga", 0.1679, 0.1676, 0.0536], ["Ga", 0.334, 0.4994, 0.0536], ["Ga", 0.5007, 0.8336, 0.0547], ["Ga", 0.4994, 0.3336, 0.0539], ["Ga", 0.6663, 0.6659, 0.0537], ["Ga", 0.8334, 0.9997, 0.0539], ["Ga", 0.6669, 0.1667, 0.0545], ["Ga", 0.831, 0.5002, 0.0553], ["Ga", 0.0004, 0.833, 0.0544], ["Ga", 0.0004, 0.3304, 0.0549], ["N", 0.0, 0.5, 0.0678], ["N", 0.1667, 0.8333, 0.0678], ["N", 0.0, 0.0, 0.0678], ["N", 0.1667, 0.3333, 0.0678], ["N", 0.3333, 0.6667, 0.0678], ["N", 0.3333, 0.1667, 0.0678], ["N", 0.5, 0.5, 0.0678], ["N", 0.6667, 0.8333, 0.0678], ["N", 0.5, 0.0, 0.0678], ["N", 0.6667, 0.3333, 0.0678], ["N", 0.8333, 0.6667, 0.0678], ["N", 0.8333, 0.1667, 0.0678], ["Ga", 0.0, 0.5, 0.1088], ["Ga", 0.1667, 0.8333, 0.1088], ["Ga", 0.0, 0.0, 0.1088], ["Ga", 0.1667, 0.3333, 0.1088], ["Ga", 0.3333, 0.6667, 0.1088], ["Ga", 0.3333, 0.1667, 0.1088], ["Ga", 0.5, 0.5, 0.1088], ["Ga", 0.6667, 0.8333, 0.1088], ["Ga", 0.5, 0.0, 0.1088], ["Ga", 0.6667, 0.3333, 0.1088], ["Ga", 0.8333, 0.6667, 0.1088], ["Ga", 0.8333, 0.1667, 0.1088], ["N", 0.1667, 0.6667, 0.1222], ["N", 0.3333, 1.0, 0.1222], ["N", 0.1667, 0.1667, 0.1222], ["N", 0.3333, 0.5, 0.1222], ["N", 0.5, 0.8333, 0.1222], ["N", 0.5, 0.3333, 0.1222], ["N", 0.6667, 0.6667, 0.1222], ["N", 0.8333, 1.0, 0.1222], ["N", 0.6667, 0.1667, 0.1222], ["N", 0.8333, 0.5, 0.1222], ["N", 0.0, 0.8333, 0.1222], ["N", 1.0, 0.3333, 0.1222], ["Ga", 0.1667, 0.6667, 0.1632], ["Ga", 0.3333, 1.0, 0.1632], ["Ga", 0.1667, 0.1667, 0.1632], ["Ga", 0.3333, 0.5, 0.1632], ["Ga", 0.5, 0.8333, 0.1632], ["Ga", 0.5, 0.3333, 0.1632], ["Ga", 0.6667, 0.6667, 0.1632], ["Ga", 0.8333, 1.0, 0.1632], ["Ga", 0.6667, 0.1667, 0.1632], ["Ga", 0.8333, 0.5, 0.1632], ["Ga", 0.0, 0.8333, 0.1632], ["Ga", 1.0, 0.3333, 0.1632], ["N", 0.0, 0.5, 0.1766], ["N", 0.1667, 0.8333, 0.1766], ["N", 0.0, 0.0, 0.1766], ["N", 0.1667, 0.3333, 0.1766], ["N", 0.3333, 0.6667, 0.1766], ["N", 0.3333, 0.1667, 0.1766], ["N", 0.5, 0.5, 0.1766], ["N", 0.6667, 0.8333, 0.1766], ["N", 0.5, 0.0, 0.1766], ["N", 0.6667, 0.3333, 0.1766], ["N", 0.8333, 0.6667, 0.1766], ["N", 0.8333, 0.1667, 0.1766], ["Ga", 0.0, 0.5, 0.2175], ["Ga", 0.1667, 0.8333, 0.2175], ["Ga", 0.0, 0.0, 0.2175], ["Ga", 0.1667, 0.3333, 0.2175], ["Ga", 0.3333, 0.6667, 0.2175], ["Ga", 0.3333, 0.1667, 0.2175], ["Ga", 0.5, 0.5, 0.2175], ["Ga", 0.6667, 0.8333, 0.2175], ["Ga", 0.5, 0.0, 0.2175], ["Ga", 0.6667, 0.3333, 0.2175], ["Ga", 0.8333, 0.6667, 0.2175], ["Ga", 0.8333, 0.1667, 0.2175], ["N", 0.1667, 0.6667, 0.2309], ["N", 0.3333, 1.0, 0.2309], ["N", 0.1667, 0.1667, 0.2309], ["N", 0.3333, 0.5, 0.2309], ["N", 0.5, 0.8333, 0.2309], ["N", 0.5, 0.3333, 0.2309], ["N", 0.6667, 0.6667, 0.2309], ["N", 0.8333, 1.0, 0.2309], ["N", 0.6667, 0.1667, 0.2309], ["N", 0.8333, 0.5, 0.2309], ["N", 0.0, 0.8333, 0.2309], ["N", 1.0, 0.3333, 0.2309], ["H", 0.3333, 1.0, 0.2523], ["H", 0.1667, 0.1667, 0.2523], ["H", 0.3333, 0.5, 0.2523], ["H", 0.5, 0.8333, 0.2523], ["H", 0.6667, 0.6667, 0.2523], ["H", 0.6667, 0.1667, 0.2523], ["H", 0.8333, 0.5, 0.2523], ["H", 0.0, 0.8333, 0.2523], ["H", 1.0, 0.3333, 0.2523], ["O", 0.3298, 0.2822, 0.6784], ["Sc", 0.9198, 0.0055, 0.8227], ["La", 0.3169, 0.4171, 0.7168], ["O", 0.903, 0.2991, 0.7677], ["Sc", 0.5102, 0.6677, 0.9371], ["O", 0.5068, 0.0697, 0.9109], ["O", 0.1374, 0.4713, 0.7178], ["La", 0.411, 0.0743, 0.8107], ["O", 0.6575, 0.3156, 0.6257], ["O", 0.2132, 0.888, 0.7954], ["Sc", 0.0198, 0.8306, 0.9395], ["O", 0.4672, 0.5875, 0.8445], ["O", 0.1049, 0.6998, 0.8493], ["O", 0.5026, 0.1508, 0.6731], ["Sc", 0.1402, 0.0218, 0.7648], ["O", 0.5247, 0.6361, 0.7018], ["O", 0.8266, 0.314, 0.671], ["O", 0.4045, 0.6884, 0.6269], ["O", 0.1634, 0.3532, 0.9589], ["La", 0.1303, 0.6824, 0.7284], ["La", 0.3452, 0.0974, 0.7069], ["O", 0.666, 0.4808, 0.6713], ["O", 0.4801, 0.3249, 0.9058], ["O", 0.4941, 0.3696, 0.8118], ["Sc", 0.6241, 0.9812, 0.8348], ["O", 0.7545, 0.3226, 0.9066], ["La", 0.3022, 0.6549, 0.8643], ["O", 0.6686, 0.832, 0.961], ["O", 0.5077, 0.9478, 0.7904], ["Sc", 0.9761, 0.3006, 0.6456], ["O", 0.6609, 0.6973, 0.9078], ["Sc", 0.504, 0.3369, 0.7671], ["O", 0.5014, 0.3527, 0.7255], ["O", 0.7221, 0.0535, 0.7346], ["La", 0.7107, 0.5587, 0.7169], ["O", 0.5122, 0.0073, 0.9628], ["La", 0.6918, 0.5067, 0.9281], ["O", 0.0005, 0.9846, 0.9618], ["O", 0.1509, 0.8222, 0.6281], ["Sc", 0.8392, 0.9958, 0.9465], ["O", 0.1417, 0.3096, 0.6259], ["O", 0.3524, 0.5765, 0.9087], ["O", 0.3403, 0.7304, 0.7509], ["La", 0.3462, 0.8316, 0.6512], ["O", 0.1905, 0.2557, 0.8871], ["La", 0.5237, 0.8515, 0.7173], ["O", 0.3263, 0.8618, 0.7008], ["Sc", 0.4899, 0.3116, 0.6507], ["O", 0.3806, 0.1371, 0.8568], ["Sc", 0.8187, 0.8357, 0.8836], ["Sc", 0.6625, 0.1797, 0.9409], ["La", 0.9649, 0.9946, 0.7072], ["O", 0.9753, 0.9287, 0.7907], ["O", 0.0658, 0.4557, 0.8846], ["O", 0.0915, 0.8999, 0.7322], ["Sc", 0.5694, 0.2172, 0.8826], ["O", 0.6431, 0.2587, 0.7826], ["O", 0.7666, 0.0202, 0.8026], ["La", 0.4062, 0.3705, 0.8634], ["O", 0.1058, 0.1681, 0.7442], ["O", 0.1642, 0.805, 0.9612], ["La", 0.1238, 0.3531, 0.7859], ["O", 0.8592, 0.6676, 0.9609], ["O", 0.5111, 0.4843, 0.6272], ["O", 0.342, 0.1281, 0.9624], ["O", 0.8222, 0.159, 0.9596], ["O", 0.8152, 0.1536, 0.6253], ["La", 0.2702, 0.241, 0.9333], ["La", 0.9904, 0.739, 0.8107], ["O", 0.8783, 0.489, 0.7282], ["Sc", 0.6669, 0.3548, 0.8239], ["O", 0.1284, 0.9998, 0.6763], ["O", 0.0022, 0.9947, 0.6264], ["O", 0.6469, 0.1725, 0.8425], ["Sc", 0.9978, 0.8425, 0.6481], ["O", 0.769, 0.9562, 0.8561], ["La", 0.1718, 0.5629, 0.9331], ["O", 0.8602, 0.4898, 0.8169], ["La", 0.987, 0.2178, 0.8767], ["O", 0.6638, 0.424, 0.8622], ["La", 0.9107, 0.529, 0.8728], ["O", 0.0169, 0.1975, 0.6789], ["O", 0.3246, 0.1799, 0.6258], ["La", 0.6159, 0.6779, 0.6549], ["O", 0.2528, 0.7774, 0.9058], ["Sc", 0.3423, 0.9537, 0.9376], ["O", 0.9643, 0.877, 0.8498], ["O", 0.9859, 0.4786, 0.6277], ["La", 0.9091, 0.2917, 0.7157], ["La", 0.5041, 0.5938, 0.8], ["O", 0.838, 0.6619, 0.628], ["O", 0.9295, 0.7221, 0.9021], ["Sc", 0.8111, 0.4688, 0.6467], ["Sc", 0.2971, 0.755, 0.7891], ["O", 0.3643, 0.4292, 0.7676], ["O", 0.3586, 0.6779, 0.9617], ["O", 0.2825, 0.5797, 0.8056], ["O", 0.4184, 0.8696, 0.8431], ["Sc", 0.7051, 0.1063, 0.774], ["O", 0.5019, 0.0062, 0.6235], ["O", 0.8414, 0.7858, 0.6813], ["O", 0.0552, 0.2119, 0.8269], ["O", 0.0615, 0.6198, 0.775], ["Sc", 0.6485, 0.1202, 0.6522], ["Sc", 0.8517, 0.4549, 0.7717], ["O", 0.5931, 0.9291, 0.6715], ["O", 0.351, 0.1337, 0.7643], ["O", 0.8987, 0.0077, 0.9075], ["O", 0.5082, 0.5059, 0.9583], ["Sc", 0.1677, 0.1708, 0.6503], ["La", 0.1941, 0.9139, 0.8746], ["O", 0.6756, 0.3382, 0.9622], ["O", 0.7039, 0.5292, 0.7675], ["O", 0.1895, 0.9901, 0.9181]]}, "structure_after_r2scan": {"lattice_angstrom": [[9.567, 5.524, 0.0], [-9.567, 5.524, 0.0], [0.0, 0.0, 47.757]], "sites_fractional": [["Ga", 0.0008, 0.5003, 0.589], ["Ga", 0.1632, 0.832, 0.5891], ["Ga", 0.001, 0.0017, 0.5874], ["Ga", 0.1643, 0.332, 0.5878], ["Ga", 0.3399, 0.6664, 0.5909], ["Ga", 0.3302, 0.1661, 0.5878], ["Ga", 0.4955, 0.4942, 0.5892], ["Ga", 0.6649, 0.8343, 0.5794], ["Ga", 0.4994, 0.0035, 0.5858], ["Ga", 0.6635, 0.3303, 0.5867], ["Ga", 0.8341, 0.6662, 0.5884], ["Ga", 0.8291, 0.1664, 0.5873], ["N", 0.1706, 0.6669, 0.5762], ["N", 0.3286, 0.9984, 0.5742], ["N", 0.1646, 0.1668, 0.5735], ["N", 0.3327, 0.4995, 0.5751], ["N", 0.498, 0.8342, 0.5732], ["N", 0.4984, 0.3321, 0.5738], ["N", 0.665, 0.6651, 0.5749], ["N", 0.8338, 0.0014, 0.5738], ["N", 0.6663, 0.1675, 0.5728], ["N", 0.8329, 0.4999, 0.5746], ["N", 0.9981, 0.8328, 0.5742], ["N", 0.9975, 0.3329, 0.5742], ["Ga", 0.1674, 0.6667, 0.5345], ["Ga", 0.3317, 0.9999, 0.5335], ["Ga", 0.167, 0.1673, 0.5332], ["Ga", 0.333, 0.5001, 0.5341], ["Ga", 0.497, 0.833, 0.5323], ["Ga", 0.4995, 0.3328, 0.5333], ["Ga", 0.6665, 0.6639, 0.5329], ["Ga", 0.8358, 0.0026, 0.5324], ["Ga", 0.6669, 0.1673, 0.5326], ["Ga", 0.8338, 0.4997, 0.5337], ["Ga", 0.0003, 0.8333, 0.5335], ["Ga", 0.0002, 0.334, 0.5336], ["N", 0.0, 0.5, 0.5197], ["N", 0.1667, 0.8333, 0.5197], ["N", 0.0, 0.0, 0.5197], ["N", 0.1667, 0.3333, 0.5197], ["N", 0.3333, 0.6667, 0.5197], ["N", 0.3333, 0.1667, 0.5197], ["N", 0.5, 0.5, 0.5197], ["N", 0.6667, 0.8333, 0.5197], ["N", 0.5, 0.0, 0.5197], ["N", 0.6667, 0.3333, 0.5197], ["N", 0.8333, 0.6667, 0.5197], ["N", 0.8333, 0.1667, 0.5197], ["Ga", 0.0, 0.5, 0.4787], ["Ga", 0.1667, 0.8333, 0.4787], ["Ga", 0.0, 0.0, 0.4787], ["Ga", 0.1667, 0.3333, 0.4787], ["Ga", 0.3333, 0.6667, 0.4787], ["Ga", 0.3333, 0.1667, 0.4787], ["Ga", 0.5, 0.5, 0.4787], ["Ga", 0.6667, 0.8333, 0.4787], ["Ga", 0.5, 0.0, 0.4787], ["Ga", 0.6667, 0.3333, 0.4787], ["Ga", 0.8333, 0.6667, 0.4787], ["Ga", 0.8333, 0.1667, 0.4787], ["N", 0.1667, 0.6667, 0.4653], ["N", 0.3333, 1.0, 0.4653], ["N", 0.1667, 0.1667, 0.4653], ["N", 0.3333, 0.5, 0.4653], ["N", 0.5, 0.8333, 0.4653], ["N", 0.5, 0.3333, 0.4653], ["N", 0.6667, 0.6667, 0.4653], ["N", 0.8333, 1.0, 0.4653], ["N", 0.6667, 0.1667, 0.4653], ["N", 0.8333, 0.5, 0.4653], ["N", 0.0, 0.8333, 0.4653], ["N", 1.0, 0.3333, 0.4653], ["Ga", 0.1667, 0.6667, 0.4244], ["Ga", 0.3333, 1.0, 0.4244], ["Ga", 0.1667, 0.1667, 0.4244], ["Ga", 0.3333, 0.5, 0.4244], ["Ga", 0.5, 0.8333, 0.4244], ["Ga", 0.5, 0.3333, 0.4244], ["Ga", 0.6667, 0.6667, 0.4244], ["Ga", 0.8333, 1.0, 0.4244], ["Ga", 0.6667, 0.1667, 0.4244], ["Ga", 0.8333, 0.5, 0.4244], ["Ga", 0.0, 0.8333, 0.4244], ["Ga", 1.0, 0.3333, 0.4244], ["N", 0.0, 0.5, 0.411], ["N", 0.1667, 0.8333, 0.411], ["N", 0.0, 0.0, 0.411], ["N", 0.1667, 0.3333, 0.411], ["N", 0.3333, 0.6667, 0.411], ["N", 0.3333, 0.1667, 0.411], ["N", 0.5, 0.5, 0.411], ["N", 0.6667, 0.8333, 0.411], ["N", 0.5, 0.0, 0.411], ["N", 0.6667, 0.3333, 0.411], ["N", 0.8333, 0.6667, 0.411], ["N", 0.8333, 0.1667, 0.411], ["Ga", 0.0, 0.5, 0.37], ["Ga", 0.1667, 0.8333, 0.37], ["Ga", 0.0, 0.0, 0.37], ["Ga", 0.1667, 0.3333, 0.37], ["Ga", 0.3333, 0.6667, 0.37], ["Ga", 0.3333, 0.1667, 0.37], ["Ga", 0.5, 0.5, 0.37], ["Ga", 0.6667, 0.8333, 0.37], ["Ga", 0.5, 0.0, 0.37], ["Ga", 0.6667, 0.3333, 0.37], ["Ga", 0.8333, 0.6667, 0.37], ["Ga", 0.8333, 0.1667, 0.37], ["N", 0.1667, 0.6667, 0.3566], ["N", 0.3333, 1.0, 0.3566], ["N", 0.1667, 0.1667, 0.3566], ["N", 0.3333, 0.5, 0.3566], ["N", 0.5, 0.8333, 0.3566], ["N", 0.5, 0.3333, 0.3566], ["N", 0.6667, 0.6667, 0.3566], ["N", 0.8333, 1.0, 0.3566], ["N", 0.6667, 0.1667, 0.3566], ["N", 0.8333, 0.5, 0.3566], ["N", 0.0, 0.8333, 0.3566], ["N", 1.0, 0.3333, 0.3566], ["H", 0.3333, 1.0, 0.3352], ["H", 0.1667, 0.1667, 0.3352], ["H", 0.3333, 0.5, 0.3352], ["H", 0.5, 0.8333, 0.3352], ["H", 0.6667, 0.6667, 0.3352], ["H", 0.6667, 0.1667, 0.3352], ["H", 0.8333, 0.5, 0.3352], ["H", 0.0, 0.8333, 0.3352], ["H", 1.0, 0.3333, 0.3352], ["Ga", 0.9987, 0.4992, 0.008], ["Ga", 0.1684, 0.8311, 0.9996], ["Ga", 0.0048, 0.0007, 0.0006], ["Ga", 0.1685, 0.3386, 0.9972], ["Ga", 0.3407, 0.6689, 0.9996], ["Ga", 0.3372, 0.1609, 0.9995], ["Ga", 0.5012, 0.5, 0.9978], ["Ga", 0.6653, 0.8316, 0.0001], ["Ga", 0.5016, 0.9992, 0.0001], ["Ga", 0.6653, 0.3332, 0.0002], ["Ga", 0.8361, 0.6695, 0.9993], ["Ga", 0.8303, 0.1669, 0.9991], ["N", 0.1697, 0.6647, 0.0134], ["N", 0.3332, 0.9943, 0.0142], ["N", 0.1707, 0.171, 0.0121], ["N", 0.3356, 0.5001, 0.0128], ["N", 0.5024, 0.8343, 0.0142], ["N", 0.4997, 0.334, 0.013], ["N", 0.6679, 0.6656, 0.0129], ["N", 0.8353, 0.0016, 0.0127], ["N", 0.6679, 0.1683, 0.0138], ["N", 0.8327, 0.5015, 0.0141], ["N", 0.0035, 0.8336, 0.0137], ["N", 0.9989, 0.331, 0.0131], ["Ga", 0.1696, 0.6689, 0.0549], ["Ga", 0.3336, 0.9996, 0.0544], ["Ga", 0.1679, 0.1678, 0.0533], ["Ga", 0.3341, 0.4997, 0.0535], ["Ga", 0.5006, 0.8339, 0.0544], ["Ga", 0.4993, 0.3338, 0.0537], ["Ga", 0.6661, 0.6661, 0.0537], ["Ga", 0.8333, 0.9999, 0.0538], ["Ga", 0.6666, 0.1666, 0.0542], ["Ga", 0.8309, 0.5003, 0.0551], ["Ga", 0.0005, 0.8334, 0.0542], ["Ga", 0.0001, 0.3304, 0.0547], ["N", 0.0, 0.5, 0.0678], ["N", 0.1667, 0.8333, 0.0678], ["N", 0.0, 0.0, 0.0678], ["N", 0.1667, 0.3333, 0.0678], ["N", 0.3333, 0.6667, 0.0678], ["N", 0.3333, 0.1667, 0.0678], ["N", 0.5, 0.5, 0.0678], ["N", 0.6667, 0.8333, 0.0678], ["N", 0.5, 0.0, 0.0678], ["N", 0.6667, 0.3333, 0.0678], ["N", 0.8333, 0.6667, 0.0678], ["N", 0.8333, 0.1667, 0.0678], ["Ga", 0.0, 0.5, 0.1088], ["Ga", 0.1667, 0.8333, 0.1088], ["Ga", 0.0, 0.0, 0.1088], ["Ga", 0.1667, 0.3333, 0.1088], ["Ga", 0.3333, 0.6667, 0.1088], ["Ga", 0.3333, 0.1667, 0.1088], ["Ga", 0.5, 0.5, 0.1088], ["Ga", 0.6667, 0.8333, 0.1088], ["Ga", 0.5, 0.0, 0.1088], ["Ga", 0.6667, 0.3333, 0.1088], ["Ga", 0.8333, 0.6667, 0.1088], ["Ga", 0.8333, 0.1667, 0.1088], ["N", 0.1667, 0.6667, 0.1222], ["N", 0.3333, 1.0, 0.1222], ["N", 0.1667, 0.1667, 0.1222], ["N", 0.3333, 0.5, 0.1222], ["N", 0.5, 0.8333, 0.1222], ["N", 0.5, 0.3333, 0.1222], ["N", 0.6667, 0.6667, 0.1222], ["N", 0.8333, 1.0, 0.1222], ["N", 0.6667, 0.1667, 0.1222], ["N", 0.8333, 0.5, 0.1222], ["N", 0.0, 0.8333, 0.1222], ["N", 1.0, 0.3333, 0.1222], ["Ga", 0.1667, 0.6667, 0.1632], ["Ga", 0.3333, 1.0, 0.1632], ["Ga", 0.1667, 0.1667, 0.1632], ["Ga", 0.3333, 0.5, 0.1632], ["Ga", 0.5, 0.8333, 0.1632], ["Ga", 0.5, 0.3333, 0.1632], ["Ga", 0.6667, 0.6667, 0.1632], ["Ga", 0.8333, 1.0, 0.1632], ["Ga", 0.6667, 0.1667, 0.1632], ["Ga", 0.8333, 0.5, 0.1632], ["Ga", 0.0, 0.8333, 0.1632], ["Ga", 1.0, 0.3333, 0.1632], ["N", 0.0, 0.5, 0.1766], ["N", 0.1667, 0.8333, 0.1766], ["N", 0.0, 0.0, 0.1766], ["N", 0.1667, 0.3333, 0.1766], ["N", 0.3333, 0.6667, 0.1766], ["N", 0.3333, 0.1667, 0.1766], ["N", 0.5, 0.5, 0.1766], ["N", 0.6667, 0.8333, 0.1766], ["N", 0.5, 0.0, 0.1766], ["N", 0.6667, 0.3333, 0.1766], ["N", 0.8333, 0.6667, 0.1766], ["N", 0.8333, 0.1667, 0.1766], ["Ga", 0.0, 0.5, 0.2175], ["Ga", 0.1667, 0.8333, 0.2175], ["Ga", 0.0, 0.0, 0.2175], ["Ga", 0.1667, 0.3333, 0.2175], ["Ga", 0.3333, 0.6667, 0.2175], ["Ga", 0.3333, 0.1667, 0.2175], ["Ga", 0.5, 0.5, 0.2175], ["Ga", 0.6667, 0.8333, 0.2175], ["Ga", 0.5, 0.0, 0.2175], ["Ga", 0.6667, 0.3333, 0.2175], ["Ga", 0.8333, 0.6667, 0.2175], ["Ga", 0.8333, 0.1667, 0.2175], ["N", 0.1667, 0.6667, 0.2309], ["N", 0.3333, 1.0, 0.2309], ["N", 0.1667, 0.1667, 0.2309], ["N", 0.3333, 0.5, 0.2309], ["N", 0.5, 0.8333, 0.2309], ["N", 0.5, 0.3333, 0.2309], ["N", 0.6667, 0.6667, 0.2309], ["N", 0.8333, 1.0, 0.2309], ["N", 0.6667, 0.1667, 0.2309], ["N", 0.8333, 0.5, 0.2309], ["N", 0.0, 0.8333, 0.2309], ["N", 1.0, 0.3333, 0.2309], ["H", 0.3333, 1.0, 0.2523], ["H", 0.1667, 0.1667, 0.2523], ["H", 0.3333, 0.5, 0.2523], ["H", 0.5, 0.8333, 0.2523], ["H", 0.6667, 0.6667, 0.2523], ["H", 0.6667, 0.1667, 0.2523], ["H", 0.8333, 0.5, 0.2523], ["H", 0.0, 0.8333, 0.2523], ["H", 1.0, 0.3333, 0.2523], ["O", 0.3299, 0.2901, 0.6771], ["Sc", 0.9179, 0.0304, 0.8221], ["La", 0.3044, 0.4125, 0.7175], ["O", 0.8855, 0.3097, 0.7685], ["Sc", 0.509, 0.6713, 0.9373], ["O", 0.5039, 0.0784, 0.9108], ["O", 0.1233, 0.4554, 0.7312], ["La", 0.4035, 0.0984, 0.8119], ["O", 0.6562, 0.3217, 0.6256], ["O", 0.2131, 0.8973, 0.7917], ["Sc", 0.0156, 0.8312, 0.9397], ["O", 0.4848, 0.6204, 0.8464], ["O", 0.1025, 0.7219, 0.8483], ["O", 0.4967, 0.1539, 0.6724], ["Sc", 0.1467, 0.0214, 0.7633], ["O", 0.5193, 0.6462, 0.7018], ["O", 0.8243, 0.3223, 0.6707], ["O", 0.3942, 0.6968, 0.6279], ["O", 0.16, 0.3582, 0.9593], ["La", 0.1301, 0.6942, 0.7334], ["La", 0.3404, 0.1122, 0.7073], ["O", 0.6638, 0.4865, 0.6713], ["O", 0.4763, 0.3339, 0.9072], ["O", 0.4861, 0.3843, 0.8133], ["Sc", 0.6199, 0.9989, 0.8336], ["O", 0.7515, 0.3286, 0.9065], ["La", 0.3023, 0.6735, 0.8641], ["O", 0.6656, 0.8336, 0.9615], ["O", 0.5108, 0.9812, 0.7908], ["Sc", 0.9743, 0.3071, 0.646], ["O", 0.6605, 0.708, 0.9082], ["Sc", 0.495, 0.3531, 0.7675], ["O", 0.4968, 0.3627, 0.7256], ["O", 0.716, 0.0709, 0.7347], ["La", 0.7064, 0.5717, 0.7165], ["O", 0.511, 0.0103, 0.9623], ["La", 0.6903, 0.5114, 0.9282], ["O", 0.9956, 0.9868, 0.9618], ["O", 0.1477, 0.8281, 0.6278], ["Sc", 0.8341, 0.9955, 0.9459], ["O", 0.1399, 0.3164, 0.6259], ["O", 0.3529, 0.5808, 0.9079], ["O", 0.3461, 0.7455, 0.7546], ["La", 0.3444, 0.8508, 0.6524], ["O", 0.1871, 0.2621, 0.8879], ["La", 0.5186, 0.8601, 0.7187], ["O", 0.3183, 0.8614, 0.702], ["Sc", 0.4889, 0.3195, 0.6506], ["O", 0.3735, 0.1524, 0.8581], ["Sc", 0.8046, 0.8488, 0.8818], ["Sc", 0.6624, 0.1847, 0.9401], ["La", 0.9618, 0.9983, 0.7064], ["O", 0.9979, 0.9695, 0.7911], ["O", 0.0681, 0.474, 0.8842], ["O", 0.0629, 0.8737, 0.7341], ["Sc", 0.5624, 0.2277, 0.8829], ["O", 0.6377, 0.2814, 0.7841], ["O", 0.7562, 0.0226, 0.8014], ["La", 0.4082, 0.3975, 0.8664], ["O", 0.1545, 0.1596, 0.7317], ["O", 0.1623, 0.806, 0.9611], ["La", 0.123, 0.42, 0.7847], ["O", 0.8548, 0.6709, 0.9614], ["O", 0.5096, 0.4935, 0.6271], ["O", 0.3404, 0.131, 0.9624], ["O", 0.8185, 0.1583, 0.9597], ["O", 0.8139, 0.1575, 0.6256], ["La", 0.2621, 0.2418, 0.9336], ["La", 0.9912, 0.7589, 0.8104], ["O", 0.8729, 0.5021, 0.7289], ["Sc", 0.6589, 0.3722, 0.8253], ["O", 0.1245, 0.0036, 0.6756], ["O", 0.0008, 0.0023, 0.6259], ["O", 0.6358, 0.1859, 0.8424], ["Sc", 0.9917, 0.848, 0.6475], ["O", 0.7636, 0.9784, 0.8562], ["La", 0.1726, 0.5689, 0.932], ["O", 0.8472, 0.5152, 0.8177], ["La", 0.9823, 0.2307, 0.8767], ["O", 0.6578, 0.437, 0.8642], ["La", 0.9102, 0.5444, 0.8723], ["O", 0.0202, 0.2149, 0.6794], ["O", 0.323, 0.1853, 0.6255], ["La", 0.6036, 0.6876, 0.6557], ["O", 0.2557, 0.7899, 0.9051], ["Sc", 0.3411, 0.9585, 0.9371], ["O", 0.9507, 0.8866, 0.8491], ["O", 0.9828, 0.4832, 0.6275], ["La", 0.8959, 0.3016, 0.7168], ["La", 0.5052, 0.6062, 0.8015], ["O", 0.838, 0.666, 0.6272], ["O", 0.9303, 0.7269, 0.9025], ["Sc", 0.8082, 0.4762, 0.6466], ["Sc", 0.3244, 0.7939, 0.7938], ["O", 0.3571, 0.4417, 0.7679], ["O", 0.3574, 0.6813, 0.9616], ["O", 0.289, 0.6076, 0.8098], ["O", 0.4089, 0.8819, 0.8387], ["Sc", 0.7018, 0.1251, 0.7745], ["O", 0.5046, 0.0152, 0.6234], ["O", 0.8359, 0.7943, 0.6793], ["O", 0.0346, 0.2349, 0.8284], ["O", 0.0499, 0.6055, 0.7781], ["Sc", 0.6477, 0.1274, 0.6526], ["Sc", 0.8351, 0.4652, 0.7725], ["O", 0.5889, 0.9356, 0.672], ["O", 0.3558, 0.1466, 0.7649], ["O", 0.8925, 0.0147, 0.9068], ["O", 0.5075, 0.5106, 0.9588], ["Sc", 0.1671, 0.178, 0.6501], ["La", 0.1813, 0.9301, 0.8753], ["O", 0.6787, 0.3427, 0.9623], ["O", 0.6927, 0.5482, 0.7673], ["O", 0.1833, 0.9942, 0.9193]]}, "definitions": "The barrier for holes is the channel's valence edge less the insulator's, and that for electrons is the insulator's conduction edge less the channel's. By our own rule, the glass's valence edge passes over one filled level for every 20 anions, which in oxides usually puts it 0.2 to 0.7 eV under the highest, and with nitrogen can put it further. Its conduction edge passes over up to as many empty levels that are spread over fewer than ten atoms.", "run_times": ["r²SCAN and HSE06 on the channel's crystal (4 atoms): 11 s on 16 vCPUs (Intel Xeon).", "melt, quench and vibrations of the glass with PET-MAD, 6 runs (100 atoms): 2,043 to 2,118 s each on 4 vCPUs (AMD EPYC).", "r²SCAN relaxation of the glass in the DFT code, 6 runs (100 atoms): 109 to 695 s each on 16 vCPUs (AMD EPYC, Intel Xeon).", "levels of the glass in the DFT code, once with HSE06 and twice with dielectric-dependent PBE0, 6 runs (100 atoms): 292 to 590 s each on 16 vCPUs (AMD EPYC, Intel Xeon).", "melt and quench of the insulator on the channel with PET-MAD, 10 runs (282 atoms): 1,268 to 2,805 s each on 16 vCPUs (AMD EPYC).", "r²SCAN relaxation of the stack in the DFT code, 10 runs (372 atoms): 498 to 1,665 s each on 16 vCPUs (Intel Xeon)."]}